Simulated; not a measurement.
{"formula": "Rb2RuCl4F2", "space_group": "C2/m", "property": "magnetic ordering temperature, exchange couplings and magnons", "method": {"name": "r²SCAN+rVV10 fit to collinear orders' energies, with a classical Monte Carlo", "program": "The DFT code and UppASD 6.0.2", "known_error": "On insulators in our tests, it came within a quarter of the measured ordering temperature for 8 of 17, and was mostly too high."}, "notes": ["The couplings are from the energies of collinear orders, with the relaxed crystal held. 16 runs were made, in cells of up to 36 atoms. The k-meshes have 24 to 60 points.", "The magnons are from linear spin-wave theory without anisotropy.", "The Curie–Weiss temperature is much rougher than an ordering temperature, and can have the wrong sign where couplings compete.", "A coupling's neighbours are the number of such pairs that an atom of its first site has, on average.", "With the same couplings, quantum spins S would have mean-field and Curie–Weiss temperatures (S + 1)/S times as large as these classical ones.", "The remaining notes are on the crystal's structure and ground state.", "Without a U, the gap in r²SCAN+rVV10 of a compound with moments on an open d shell can be several times too narrow.", "r²SCAN+rVV10 can choose the wrong magnetic order, or give one to a crystal that really has none."], "caution": "The crystal's structure or ground state is in some doubt; see the notes after the results.", "structure": {"cell": {"a": 9.077, "b": 9.842, "c": 6.664, "beta": 132.64}, "sites": [["Rb", "4g", 0, 0.2161, 0], ["Ru", "2c", 0, 0, 0.5], ["Cl", "4h", 0, 0.239, 0.5], ["Cl", "4i", 0.2808, 0, 0.9714], ["F", "4i", 0.1638, 0, 0.419]], "relaxed_in": "r²SCAN+rVV10", "starting_structure": "a calculated one, made by putting other elements into a structure from the Materials Project or the Crystallography Open Database and relaxing it with the learned potential PET-OMat"}, "values": {"neel_temperature_K": 6.2, "mean_field_temperature_K": 8.5, "curie_weiss_temperature_K": -7.7, "model_keeps_the_order": true, "magnon_bandwidth_meV": 2.3, "fastest_magnon_speed_km_per_s": 1.7, "slowest_magnon_speed_km_per_s": 0.92, "mean_spins_with_what_they_induce_μB": {"Ru": 2.0}, "chief_couplings": [{"pair": "Ru–Ru", "distance_Å": 6.66, "neighbours": 2, "spins": "opposed", "J_meV": -0.09}, {"pair": "Ru–Ru", "distance_Å": 6.7, "neighbours": 2, "spins": "opposed", "J_meV": -0.52}, {"pair": "Ru–Ru", "distance_Å": 6.7, "neighbours": 4, "spins": "opposed", "J_meV": -0.22}, {"pair": "Ru–Ru", "distance_Å": 6.95, "neighbours": 4, "spins": "parallel", "J_meV": 0.03}, {"pair": "Ru–Ru", "distance_Å": 9.08, "neighbours": 2, "spins": "parallel", "J_meV": 0.0}]}, "ground_state": {"method": "r²SCAN+rVV10", "program": "dft", "energy_above_hull_meV_per_atom": 8, "magnetic_order": "antiferromagnetic"}, "notes_on_the_results": {"notes": ["They are fitted to E = −Σ J e·e over pairs of unit vectors, so a positive J favours parallel spins. There are 5 couplings, out to 9.1 Å, which take in those of longer bonds. The fit misses the energies by 0.00 meV per spin, where those energies span 2.1 meV per spin.", "All of one atom's couplings add up to: Ru +2.19 meV. In such a sum each counts as positive where it favours this order. In the model, parallel spins lie 2.1 meV per spin above this order, with the structure held.", "In the model this order is stable against every small turn, so no spiral, canting or other order lies lower.", "The remaining notes are on the crystal's structure and ground state.", "The ground state leaves out spin–orbit coupling, which is strong on Ru, and can change or remove the moments, and with them the order and any gap."]}, "run_times": {"this_property": ["r²SCAN+rVV10 single point, 16 runs (spin-polarised): from 10 s (18 atoms, 48 k-points) to 49 s (36 atoms, 36 k-points) on 16 vCPUs, summing to 6.2 min.", "UppASD, classical Heisenberg Monte Carlo temperature scan with the model's ground state and spin waves (2 spins and 14 couplings per cell, supercells of some thousands of spins): 25 s on 16 vCPUs (AMD EPYC).", "Together these used 1.8 vCPU-hours."]}}